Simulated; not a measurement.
{"formula": "RbTl2V3F12", "space_group": "R-3m", "property": "Bader charges", "method": {"name": "r²SCAN+U (U = 1 eV on V), with Bader's analysis of the density", "program": "our DFT code", "known_error": "In our tests on over 100 crystals, our DFT code's and VASP's mean charges of an element differed by 0.01 e in the median, and by about 0.3 e at most, in perchlorates, where our DFT code's match a calculation with all the electrons."}, "notes": ["A Bader charge is not an oxidation state: in a salt it's usually smaller, and in an alloy it also counts how the atoms share the space.", "Our own script averages the atoms' charges, and gives any maximum of the density on a bond between two like atoms of a non-metal or metalloid to those atoms.", "The values leave out spin–orbit coupling.", "The remaining notes are on the crystal's structure and ground state.", "In our tests on five chlorides and bromides, the gap in r²SCAN with a U was up to 1.5 eV too narrow. We have tested no fluoride, whose gap may be several eV too narrow.", "r²SCAN+U can choose the wrong magnetic order, or give one to a crystal that really has none."], "caution": "The crystal's structure or ground state is in some doubt; see the notes after the results.", "values": {"mean_charges_e": {"Rb": 0.91, "Tl": 0.9, "V": 2.13, "F": -0.76}, "mean_basin_volumes_Å3": {"Rb": 22.8, "Tl": 33.4, "V": 7.8, "F": 14.9}}, "structure": {"cell": {"a": 7.507, "c": 17.93}, "sites": [["Rb", "3a", 0, 0, 0], ["Tl", "6c", 0, 0, 0.3733], ["V", "9d", 0.5, 0, 0.5], ["F", "18h", 0.1243, 0.8757, 0.1483], ["F", "18h", 0.1371, 0.8629, 0.7303]], "relaxed_in": "r²SCAN+U (U = 1 eV on V)", "starting_structure": "a calculated one from the Alexandria database"}, "ground_state": {"method": "r²SCAN+U", "program": "our DFT code", "energy_above_hull_meV_per_atom": 8, "magnetic_order": "ferromagnetic", "kind_of_order_is_decided_in_this_method": false}, "notes_on_the_results": {"notes": ["The remaining notes are on the crystal's structure and ground state.", "The magnetic order is undecided, since the lowest states are too close to rank with confidence."]}, "run_times": {"this_property": ["Our DFT code, r²SCAN+U single point with Bader charges (18 atoms, 196 k-points, spin-polarised): 27 s on 16 vCPUs (Intel Xeon)."]}}